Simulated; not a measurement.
{"formula": "SrMnHfN3", "space_group": "P2_1/m", "property": "infrared spectrum", "method": {"name": "r²SCAN+U (U = 1.7 eV on Mn), from the harmonic vibrations at Γ and the Born charges, with those charges from Berry phases, and with the electronic permittivity in HSE06", "program": "dft", "known_error": "In our tests of r²SCAN on 200 measured infrared and Raman lines of 41 crystals, half of the frequencies were within 1.6% and nine in ten within 7%, soft ones worst, but no intensity was compared with a measurement; none of those tests was on a magnet or was in r²SCAN+U."}, "notes": ["By symmetry, the optical modes are 12Ag + 6Bg, seen in Raman spectra alone; and 5Au + 10Bu, seen in infrared spectra alone.", "Only a few kinds of bond are examined in naming a mode's motion, so it may also stretch others.", "The lines are at their harmonic, transverse frequencies. Stability away from Γ wasn't calculated. Intensities are areas, averaged over directions and for a mole of the formula as it's written. A relative one has the largest as 100, and is null where symmetry forbids the line. Brackets give the direction of the field that is absorbed. Only the main shares of the kinetic energy are given.", "The values leave out spin–orbit coupling.", "The remaining notes are on the crystal's structure and ground state.", "r²SCAN can choose the wrong magnetic order, or give one to a crystal that really has none."], "caution": "Some of these results are doubtful; see the notes after them.", "values": {"infrared_active_lines": 15, "strongest_line_cm-1": 266, "its_intensity_km_per_mol": 1541, "total_intensity_km_per_mol": 7875, "highest_polar_longitudinal_frequency_cm-1": 773, "lines": [{"frequency_cm-1": 60, "symmetry": "Bg", "relative_intensity": null, "raman_active": true, "kinetic_energy": "Hf 82%"}, {"frequency_cm-1": 71, "symmetry": "Au (∥ b)", "relative_intensity": 17, "raman_active": false, "kinetic_energy": "Hf 48%, Sr 40%"}, {"frequency_cm-1": 87, "symmetry": "Bu (⊥ b)", "relative_intensity": 0, "raman_active": false, "kinetic_energy": "Sr 39%, Mn 36%"}, {"frequency_cm-1": 88, "symmetry": "Ag", "relative_intensity": null, "raman_active": true, "kinetic_energy": "Hf 64%, Sr 36%"}, {"frequency_cm-1": 112, "symmetry": "Bu (⊥ b)", "relative_intensity": 4, "raman_active": false, "kinetic_energy": "Sr 41%, Mn 28%, Hf 20%"}, {"frequency_cm-1": 113, "symmetry": "Bg", "relative_intensity": null, "raman_active": true, "kinetic_energy": "Sr 84%, Hf 15%"}, {"frequency_cm-1": 113, "symmetry": "Ag", "relative_intensity": null, "raman_active": true, "kinetic_energy": "Mn 48%, Sr 36%"}, {"frequency_cm-1": 135, "symmetry": "Au (∥ b)", "relative_intensity": 21, "raman_active": false, "kinetic_energy": "Mn 48%, Sr 32%, N 17%"}, {"frequency_cm-1": 152, "symmetry": "Ag", "relative_intensity": null, "raman_active": true, "kinetic_energy": "Sr 51%, Hf 22%, Mn 17%"}, {"frequency_cm-1": 168, "symmetry": "Ag", "relative_intensity": null, "raman_active": true, "kinetic_energy": "Sr 53%, Hf 30%, Mn 16%"}, {"frequency_cm-1": 193, "symmetry": "Bu (⊥ b)", "relative_intensity": 25, "raman_active": false, "kinetic_energy": "Sr 58%, Hf 23%"}, {"frequency_cm-1": 216, "symmetry": "Bu (⊥ b)", "relative_intensity": 17, "raman_active": false, "kinetic_energy": "Mn 48%, Hf 26%, N 16%"}, {"frequency_cm-1": 224, "symmetry": "Ag", "relative_intensity": null, "raman_active": true, "kinetic_energy": "Hf 69%, Sr 22%"}, {"frequency_cm-1": 242, "symmetry": "Bg", "relative_intensity": null, "raman_active": true, "kinetic_energy": "Mn 66%, N 33%"}, {"frequency_cm-1": 266, "symmetry": "Au (∥ b)", "relative_intensity": 100, "raman_active": false, "kinetic_energy": "N 85%"}, {"frequency_cm-1": 267, "symmetry": "Bu (⊥ b)", "relative_intensity": 94, "raman_active": false, "kinetic_energy": "N 83%"}, {"frequency_cm-1": 290, "symmetry": "Ag", "relative_intensity": null, "raman_active": true, "kinetic_energy": "N 87%"}, {"frequency_cm-1": 315, "symmetry": "Ag", "relative_intensity": null, "raman_active": true, "kinetic_energy": "Mn 71%, N 21%"}, {"frequency_cm-1": 333, "symmetry": "Bg", "relative_intensity": null, "raman_active": true, "kinetic_energy": "N 80%, Mn 17%"}, {"frequency_cm-1": 384, "symmetry": "Ag", "relative_intensity": null, "raman_active": true, "kinetic_energy": "N 80%, Mn 19%"}, {"frequency_cm-1": 403, "symmetry": "Au (∥ b)", "relative_intensity": 2, "raman_active": false, "kinetic_energy": "N 99%"}, {"frequency_cm-1": 420, "symmetry": "Bg", "relative_intensity": null, "raman_active": true, "kinetic_energy": "N 99%"}, {"frequency_cm-1": 426, "symmetry": "Bu (⊥ b)", "relative_intensity": 8, "raman_active": false, "kinetic_energy": "N 76%, Mn 23%"}, {"frequency_cm-1": 488, "symmetry": "Ag", "relative_intensity": null, "raman_active": true, "kinetic_energy": "N 96%"}, {"frequency_cm-1": 491, "symmetry": "Bu (⊥ b)", "relative_intensity": 83, "raman_active": false, "kinetic_energy": "N 89%"}, {"frequency_cm-1": 508, "symmetry": "Bu (⊥ b)", "relative_intensity": 60, "raman_active": false, "kinetic_energy": "N 89%", "motion": "stretches Mn–N"}, {"frequency_cm-1": 550, "symmetry": "Ag", "relative_intensity": null, "raman_active": true, "kinetic_energy": "N 97%"}, {"frequency_cm-1": 573, "symmetry": "Bu (⊥ b)", "relative_intensity": 8, "raman_active": false, "kinetic_energy": "N 99%"}, {"frequency_cm-1": 609, "symmetry": "Ag", "relative_intensity": null, "raman_active": true, "kinetic_energy": "N 93%", "motion": "stretches Mn–N"}, {"frequency_cm-1": 622, "symmetry": "Ag", "relative_intensity": null, "raman_active": true, "kinetic_energy": "N 99%", "motion": "stretches Mn–N"}, {"frequency_cm-1": 663, "symmetry": "Bu (⊥ b)", "relative_intensity": 2, "raman_active": false, "kinetic_energy": "N 92%", "motion": "stretches Mn–N"}, {"frequency_cm-1": 691, "symmetry": "Bg", "relative_intensity": null, "raman_active": true, "kinetic_energy": "N 84%, Mn 16%", "motion": "stretches Mn–N"}, {"frequency_cm-1": 704, "symmetry": "Au (∥ b)", "relative_intensity": 70, "raman_active": false, "kinetic_energy": "N 80%, Mn 20%", "motion": "stretches Mn–N"}]}, "structure": {"cell": {"a": 7.016, "b": 3.436, "c": 7.839, "beta": 104.54}, "sites": [["Sr", "2e", 0.1871, 0.25, 0.1952], ["Mn", "2e", 0.0852, 0.25, 0.6059], ["Hf", "2e", 0.6551, 0.25, 0.1387], ["N", "2e", 0.1303, 0.25, 0.8553], ["N", "2e", 0.5534, 0.25, 0.8633], ["N", "2e", 0.8314, 0.25, 0.435]], "relaxed_in": "r²SCAN", "starting_structure": "a calculated one from the Alexandria database"}, "ground_state": {"method": "r²SCAN", "program": "dft", "energy_above_hull_meV_per_atom": 100, "magnetic_order": "antiferromagnetic"}, "notes_on_the_results": {"notes": ["In r²SCAN the gap is under 0.3 eV, so the crystal was relaxed again in r²SCAN+U, with a U of 1.7 eV on Mn. These results are for that crystal, and the structure that is given is the one from which it began. The new cell is 7.4% larger, and its gap on the k-mesh is 0.65 eV. In our tests HSE06's electronic permittivity was 5% below the measured one in MnO, and 7 to 25% below PBEsol+U's in four oxides.", "The second strongest line, at 267 cm⁻¹, is 94% as strong as the strongest, so a small error could make them change places.", "The Born charges, as means over directions and each element's atoms, are 2.61 for Sr, 1.94 for Mn, 4.96 for Hf and −3.17 for N. A line's dipole needn't follow from the mean Born charges, since their principal values run from 1.89 to 3.68 for Sr, from 0.36 to 2.73 for Mn, from 2.23 to 6.64 for Hf and from −4.14 to −0.80 for N.", "In r²SCAN+U the crystal relaxed again to a c axis 10% longer than the given structure's. So the given structure's own values may differ.", "The remaining notes are on the crystal's structure and ground state.", "Calculated moments can open a gap as narrow as this crystal's in one that is really a metal, as r²SCAN's do in TaSe₂, though a real gap may also be wider."]}, "run_times": {"this_property": ["r²SCAN+U single point, 4 runs (12 atoms, spin-polarised): from 14 s (30 k-points, light settings) to 33 s (48 k-points) on 4 vCPUs (Intel Xeon), summing to 98 s.", "r²SCAN+U single point, 2 runs (12 atoms, spin-polarised): 19 s (192 k-points) and 30 s (240 k-points) on 16 vCPUs.", "r²SCAN+U search for the lowest filling of the orbitals, 2 runs (12 atoms, 18 k-points, spin-polarised, light settings): 21 to 25 s each on 4 vCPUs (Intel Xeon).", "r²SCAN+U relaxation, 2 runs (12 atoms, 100 k-points, spin-polarised): 26 s (2 steps) and 66 s (10 steps) on 16 vCPUs (Intel Xeon).", "r²SCAN+U single point with band energies, 3 runs (12 atoms, 192 k-points, spin-polarised): from 21 s (bands at 20 k-points) to 49 s (bands at 196 k-points) on 16 vCPUs (Intel Xeon), summing to 2.0 min.", "r²SCAN+U finite-difference Γ-point phonons with their ground state (12 atoms, 192 k-points, spin-polarised): 6.1 min on 16 vCPUs (AMD EPYC).", "r²SCAN+U single point with Berry-phase polarisation, 25 runs (12 atoms, 330 k-points, spin-polarised): 16 s to 1.8 min each on 16 vCPUs, summing to 22 min.", "HSE06 single point (12 atoms, 48 k-points, spin-polarised): 5.5 min on 16 vCPUs (Intel Xeon).", "HSE06 DFPT permittivity and Born charges with their ground state (12 atoms, 48 k-points, spin-polarised): 33 min on 32 vCPUs (Intel Xeon).", "Together these used 28 vCPU-hours."]}}